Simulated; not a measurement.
{"formula": "MoAl5", "space_group": "P6_322", "property": "barrier to an atom's migration", "of": {"atom": "Al", "mechanism": "vacancy", "path": "the easiest"}, "method": {"name": "r²SCAN in a supercell, on paths from nudged elastic bands in the learned potential PET-MAD", "program": "The DFT code, with UPET 0.3.1 and ASE 3.30 for the paths", "known_error": "For vacancies in eight pure metals in our tests, plain r²SCAN missed measured barriers by 0.12 eV on average."}, "notes": ["The barrier is the least energy, above the lowest form of one isolated vacancy, at which the hops that were found join into an endless path. The energy to make the vacancy, its binding to other defects, and zero-point motion are left out.", "The supercell has 48 atoms and repeats every 8.8 Å, with the crystal's lattice held. The vacancy is neutral, since the crystal is a metal.", "The potential's own values and the size corrections come from structures that the learned potential PET-MAD relaxed and DFT didn't. The potential was trained on r²SCAN.", "Only hops between Al's own sites were tried, though in an alloy a path through another element's may be lower.", "Each energy has its own size correction, for the strain between the defect and its periodic copies, which the potential finds in a cell of 288 atoms.", "An element's sites are numbered in the order in which the structure lists them.", "Fixed settings of the search for hops, unless a run says otherwise: BFGS relaxes the defect's forms to 0.015 eV/Å or for 150 steps, whichever comes first. A band starts with 5 to 9 images between its ends, and has springs of 1 eV/Å² and the improved tangent. FIRE moves it to 0.3 eV/Å or for 25 steps, and then, with its top image climbing and looser limits for the others, to 0.04 eV/Å or for 80 steps. A band that passes a resting place is split there. A top image that hasn't settled is then moved on its own, by BFGS. A hop is given up if its ends relax to other places, if over 0.12 eV/Å is left on its top image, or if an atom jumps over 2.2 Å between images. In a larger cell BFGS relaxes each form and saddle to 0.01 eV/Å or for 110 steps, with a saddle kept from moving along its band. Any band still running 120 minutes into the search is stopped, and so is any relaxation at 180 minutes.", "Fixed settings of DFT's correction of a hop: it takes up to 10 quasi-Newton steps, which start from the potential's force constants and move no atom over 0.2 Å. They end once the next is predicted to change the energy by under 0.02 eV, or 0.06 after the last that is allowed, and that change is added. A saddle whose first forces reach 0.15 eV/Å (rms) is also tested by a step off it, if any step is left."], "caution": "Some of these results are doubtful; see the notes after them.", "structure": {"cell": {"a": 4.872, "c": 8.835}, "sites": [["Mo", "2c", "1/3", "2/3", 0.25], ["Al", "2b", 0, 0, 0.25], ["Al", "2d", "1/3", "2/3", 0.75], ["Al", "6g", 0.6626, 0, 0]], "relaxed_in": "r²SCAN", "starting_structure": "a measured one from the Crystallography Open Database"}, "values": {"barrier_eV": 0.63, "path_crosses_the_crystal": "in the ab plane", "hops_calculated_in_DFT": [{"between": "Al3 and Al3", "length_Å": 2.8, "direction": "along ⟨1 −1 0⟩", "saddle_above_the_lowest_form_eV": 0.63}], "neighbours_of_the_moving_atom": {"at_the_limiting_saddle": "6 Al at 2.47 to 2.88 Å and 2 Mo at 2.58 to 2.97 Å", "nearest_other_atom_there": "Al at 3.51 Å", "nearest_Al_there_had_they_not_moved": "2.21 to 2.97 Å", "nearest_Al_when_it_is_on_its_lattice_site": "10 at 2.74 to 2.85 Å"}, "size_correction_in_the_barrier_eV": -0.01, "by_the_learned_potential_alone": {"barrier_eV": 0.53, "energies_along_the_limiting_hop_without_size_correction_eV": [0.0, 0.2, 0.43, 0.54, 0.41, 0.18, 0.01], "limiting_hop_bows_by_Å": 0.2}}, "ground_state": {"method": "r²SCAN", "program": "dft", "energy_above_hull_meV_per_atom": 0, "magnetic_order": "none"}, "notes_on_the_results": {"notes": ["As the potential relaxes it, without DFT, the vacancy is lowest at Al3. It is 0.20 eV higher at Al1 and 0.25 eV higher at Al2.", "On the potential's vacancy and saddle, r²SCAN found forces of 0.11 eV/Å (rms). Relaxing them in r²SCAN moved atoms by up to 0.03 Å. That took 1 step for the vacancy and 1 step for the saddle.", "Joining hops into one network in all three directions takes 0.82 eV, by a calculation that rests partly on structures which only the potential relaxed.", "In the supercell the potential has 0.54 eV for the saddle that limits its own easiest path, and on the same structures, with no atom moved, a second potential, PET-OMat, has 0.70 eV.", "The search follows a limited number of forms and hops, and can miss a lower path. Of 7 candidate hops, 5 were followed to a saddle."]}, "run_times": {"this_property": ["The learned potential PET-MAD, relaxations and nudged elastic bands for a vacancy's hops (47 atoms, at least 5 paths, minima and saddles relaxed again with 287 atoms): 2.6 min on 16 vCPUs (AMD EPYC).", "The learned potential PET-MAD, finite-difference Hessian to precondition DFT's steps, 2 runs (47 atoms): 35 to 39 s each on 4 vCPUs (Intel Xeon).", "r²SCAN single point, 4 runs (47 atoms, 5×5×5 k-mesh): 47 to 75 s each on 16 vCPUs (AMD EPYC), summing to 4.1 min.", "Together these used 1.9 vCPU-hours."]}}